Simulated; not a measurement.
{"formula": "CoGa2TeO8", "space_group": "Cmmm", "property": "band gap and magnetic moments under pressure", "method": {"name": "r²SCAN+U (U = 2.3 eV on Co), from cells of slightly less and more volume with the shape and atoms relaxed, at 0 K", "program": "dft", "known_error": "In our tests of r²SCAN on nine mostly stiff crystals without moments, the gap's dE/d ln V was on average 1.0 eV from the measured one and its dE/dP 7 meV per GPa, though a soft crystal's error per GPa can be many times that, and those tests say nothing of a magnet's slopes."}, "notes": ["The slopes leave out spin–orbit coupling, which can change them.", "The remaining notes are on the crystal's structure and ground state.", "In our tests on oxides, the gap in r²SCAN with a U missed measured ones by 0.5 eV on average, and was about as often too wide as too narrow.", "r²SCAN+U can choose the wrong magnetic order, or give one to a crystal that really has none."], "caution": "Some of these results are doubtful; see the notes after them.", "values": {"gap_slope_with_pressure_meV_per_GPa": null, "gap_slope_with_log_volume_eV": null, "least_direct_gap_slope_with_log_volume_eV": null, "log_moment_slope_with_log_volume": 1.36, "hydrostatic_bulk_modulus_GPa": 196}, "structure": {"cell": {"a": 6.236, "b": 6.533, "c": 5.905}, "sites": [["Co", "2a", 0, 0, 0], ["Ga", "4l", 0, 0.5, 0.2408], ["Te", "2d", 0, 0, 0.5], ["O", "4g", 0.2942, 0, 0], ["O", "4h", 0.3064, 0, 0.5], ["O", "8n", 0, 0.1882, 0.2475]], "relaxed_in": "r²SCAN+U (U = 2.3 eV on Co)", "starting_structure": "a guess, made by putting other elements into a known structure and scaling its cell"}, "ground_state": {"method": "r²SCAN+U", "program": "dft", "energy_above_hull_meV_per_atom": 73, "band_gap_eV": 1.08, "band_gap_with_spin_orbit_eV": 1.07, "magnetic_order": "antiferromagnetic"}, "notes_on_the_results": {"notes": ["With 2% less and more volume (steps of 0.02 in ln V), and the shape and atoms relaxed, in the same magnetic order, the pressure changes by +4.20 and −3.64 GPa, which is a bulk modulus of 196 GPa. Each 1% of volume changes a by 0.27%, b by 0.58% and c by 0.15%.", "The r²SCAN+U gap changes by −8 meV when squeezed and by +21 meV when stretched. Those make no single slope. The squeezed side alone gives a dE/d ln V of 0.40 eV and the stretched side 1.04, and neither counts as a result.", "The least direct gap changes by −8 meV when squeezed and by +21 meV when stretched. Those make no single slope. The squeezed side alone gives a dE/d ln V of 0.42 eV and the stretched side 1.05, and neither counts as a result.", "The integral of the spin density's size, which is 0.11 μB per atom, changes by −2.48% when squeezed and by +2.96% when stretched, so d ln m/d ln V is 1.36."]}, "run_times": {"this_property": ["r²SCAN+U relaxation in a fixed cell, 7 runs (24 atoms, 160 k-points, spin-polarised): from 28 s (2 steps) to 47 s (4 steps) on 16 vCPUs (AMD EPYC), summing to 4.4 min.", "r²SCAN+U single point with band energies, 3 runs (24 atoms, 160 k-points, bands at 39 k-points, spin-polarised): 26 to 27 s each on 16 vCPUs (AMD EPYC), summing to 79 s.", "Together these used 92 vCPU-minutes."]}}